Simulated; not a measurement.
{"material": "amorphous Y₀.₉B₀.₁O₁.₅ on 4H-SiC", "family": "amorphous insulators on GaN and silicon carbide", "design": {"channel": "4H-SiC", "host": "Y", "guest": "B", "share": 0.1, "nitrogen": 0}, "what": "one periodic stack of amorphous Y₀.₉B₀.₁O₁.₅ and 4H-SiC(0001), with two interfaces", "formula": "Y34B4C120H24O69Si120", "method": "Quenched from the melt with the learned potential PET-MAD, and partly relaxed in r²SCAN with the channel's inner planes held. The barriers use this stack's line-up, HSE06 edges for the channel, and dielectric-dependent PBE0 edges for the vibrating glass. The channel is two mirrored halves, whose backs are capped with hydrogen and face each other across a gap.", "check_against_measurements": {"summary": "Barriers for holes were compared with 18 photoemission values from three groups, mostly of simple oxides on GaN. A change of insulator within one group's values was 0.63 eV off, against 1.03 eV for predicting no change, but among the metal oxides alone it was hardly better than predicting no change. Barriers for electrons failed the same check (1.6 eV off, no better than no change), and oxynitrides, the interface's own dipole and the other properties are unchecked.", "properties": {"barrier for holes": {"bar": "missed, with an error in a change of 0.63 eV, where 0.5 was allowed and predicting no change gives 1.03", "least_change_taken_as_resolved": "0.65 eV"}}, "failed": {"barrier for electrons": "an error in a change of 1.63 eV, against a bar of 0.50 and 1.60 for predicting no change"}}, "known_limit": "Against 12 measured cases on GaN and SiC, ten of this method's conduction edges were within about 0.8 eV, as often high as low. MgO's was about 3 eV too low, and that of an oxide of Al and Ti 1.5 eV too high. So a change in the barrier for electrons between insulators was no better than predicting none.", "caveats": ["By our own rule, a cell is partly crystallised if its cations' strongest Bragg peak is over half a perfect crystal's. Glassy ones have 0.15 to 0.4 of it, and some lie between.", "The hybrid's gaps of these glasses can miss those of real films by about 2 eV either way. Silica's is 9.9 eV against a measured 8.9 (Afanas'ev and Stesmans, 2000), and MgO's barriers on GaN are 2.3 eV for holes and 0.1 for electrons, against a measured 1.2 and 2.8 (Supardan and colleagues, 2019)."], "quench_ps": 13.8, "partly_crystallised": false, "strongest_bragg_peak_of_the_cations": 0.454, "barriers_ev": {"electrons": 0.516, "holes": 2.294}, "r2scan_gap_at_one_k_point_ev": 0.816, "largest_force_left_ev_angstrom": 0.097, "structure_from_learned_potential": {"lattice_angstrom": [[9.228, 5.328, 0.0], [-9.228, 5.328, 0.0], [0.0, 0.0, 45.579]], "sites_fractional": [["Si", 0.987, 0.4956, 0.6017], ["Si", 0.1684, 0.8302, 0.6018], ["Si", 0.9986, 0.0009, 0.6016], ["Si", 0.1628, 0.3375, 0.6027], ["Si", 0.328, 0.6624, 0.6018], ["Si", 0.3292, 0.1623, 0.6032], ["Si", 0.5019, 0.4956, 0.6028], ["Si", 0.6606, 0.8301, 0.6007], ["Si", 0.4943, 0.9927, 0.6019], ["Si", 0.6588, 0.324, 0.601], ["Si", 0.8332, 0.6728, 0.601], ["Si", 0.826, 0.161, 0.6037], ["C", 0.1604, 0.6603, 0.5879], ["C", 0.331, 0.9982, 0.5878], ["C", 0.1644, 0.1689, 0.5889], ["C", 0.3337, 0.498, 0.5886], ["C", 0.4942, 0.8282, 0.5872], ["C", 0.4952, 0.3282, 0.5881], ["C", 0.664, 0.665, 0.5876], ["C", 0.8303, 0.9976, 0.5882], ["C", 0.6628, 0.161, 0.5876], ["C", 0.8243, 0.4989, 0.5879], ["C", 0.0019, 0.8354, 0.5878], ["C", 0.9933, 0.3306, 0.5888], ["Si", 0.1656, 0.6654, 0.5463], ["Si", 0.333, 1.0, 0.5464], ["Si", 0.1664, 0.1673, 0.5467], ["Si", 0.3336, 0.4995, 0.5467], ["Si", 0.4987, 0.8324, 0.546], ["Si", 0.4988, 0.3323, 0.5464], ["Si", 0.666, 0.6661, 0.5461], ["Si", 0.8329, 1.0, 0.5464], ["Si", 0.6662, 0.1655, 0.5463], ["Si", 0.8317, 0.4999, 0.5462], ["Si", 0.0006, 0.834, 0.5462], ["Si", 0.9987, 0.3326, 0.5468], ["C", 0.1667, 0.5, 0.5323], ["C", 0.3333, 0.8333, 0.5323], ["C", 0.1667, 1.0, 0.5323], ["C", 0.3333, 0.3333, 0.5323], ["C", 0.5, 0.6667, 0.5323], ["C", 0.5, 0.1667, 0.5323], ["C", 0.6667, 0.5, 0.5323], ["C", 0.8333, 0.8333, 0.5323], ["C", 0.6667, 1.0, 0.5323], ["C", 0.8333, 0.3333, 0.5323], ["C", 0.0, 0.6667, 0.5323], ["C", 0.0, 0.1667, 0.5323], ["Si", 0.1667, 0.5, 0.4908], ["Si", 0.3333, 0.8333, 0.4908], ["Si", 0.1667, 1.0, 0.4908], ["Si", 0.3333, 0.3333, 0.4908], ["Si", 0.5, 0.6667, 0.4908], ["Si", 0.5, 0.1667, 0.4908], ["Si", 0.6667, 0.5, 0.4908], ["Si", 0.8333, 0.8333, 0.4908], ["Si", 0.6667, 1.0, 0.4908], ["Si", 0.8333, 0.3333, 0.4908], ["Si", 0.0, 0.6667, 0.4908], ["Si", 0.0, 0.1667, 0.4908], ["C", 0.1667, 0.6667, 0.4769], ["C", 0.3333, 0.0, 0.4769], ["C", 0.1667, 0.1667, 0.4769], ["C", 0.3333, 0.5, 0.4769], ["C", 0.5, 0.8333, 0.4769], ["C", 0.5, 0.3333, 0.4769], ["C", 0.6667, 0.6667, 0.4769], ["C", 0.8333, 0.0, 0.4769], ["C", 0.6667, 0.1667, 0.4769], ["C", 0.8333, 0.5, 0.4769], ["C", 0.0, 0.8333, 0.4769], ["C", 0.0, 0.3333, 0.4769], ["Si", 0.1667, 0.6667, 0.4355], ["Si", 0.3333, 0.0, 0.4355], ["Si", 0.1667, 0.1667, 0.4355], ["Si", 0.3333, 0.5, 0.4355], ["Si", 0.5, 0.8333, 0.4355], ["Si", 0.5, 0.3333, 0.4355], ["Si", 0.6667, 0.6667, 0.4355], ["Si", 0.8333, 0.0, 0.4355], ["Si", 0.6667, 0.1667, 0.4355], ["Si", 0.8333, 0.5, 0.4355], ["Si", 0.0, 0.8333, 0.4355], ["Si", 0.0, 0.3333, 0.4355], ["C", 1.0, 0.5, 0.4218], ["C", 0.1667, 0.8333, 0.4218], ["C", 0.0, 0.0, 0.4218], ["C", 0.1667, 0.3333, 0.4218], ["C", 0.3333, 0.6667, 0.4218], ["C", 0.3333, 0.1667, 0.4218], ["C", 0.5, 0.5, 0.4218], ["C", 0.6667, 0.8333, 0.4218], ["C", 0.5, 1.0, 0.4218], ["C", 0.6667, 0.3333, 0.4218], ["C", 0.8333, 0.6667, 0.4218], ["C", 0.8333, 0.1667, 0.4218], ["Si", 1.0, 0.5, 0.3803], ["Si", 0.1667, 0.8333, 0.3803], ["Si", 0.0, 0.0, 0.3803], ["Si", 0.1667, 0.3333, 0.3803], ["Si", 0.3333, 0.6667, 0.3803], ["Si", 0.3333, 0.1667, 0.3803], ["Si", 0.5, 0.5, 0.3803], ["Si", 0.6667, 0.8333, 0.3803], ["Si", 0.5, 1.0, 0.3803], ["Si", 0.6667, 0.3333, 0.3803], ["Si", 0.8333, 0.6667, 0.3803], ["Si", 0.8333, 0.1667, 0.3803], ["C", 0.1667, 0.6667, 0.3664], ["C", 0.3333, 0.0, 0.3664], ["C", 0.1667, 0.1667, 0.3664], ["C", 0.3333, 0.5, 0.3664], ["C", 0.5, 0.8333, 0.3664], ["C", 0.5, 0.3333, 0.3664], ["C", 0.6667, 0.6667, 0.3664], ["C", 0.8333, 0.0, 0.3664], ["C", 0.6667, 0.1667, 0.3664], ["C", 0.8333, 0.5, 0.3664], ["C", 0.0, 0.8333, 0.3664], ["C", 0.0, 0.3333, 0.3664], ["H", 0.1667, 0.6667, 0.343], ["H", 0.3333, 0.0, 0.343], ["H", 0.1667, 0.1667, 0.343], ["H", 0.3333, 0.5, 0.343], ["H", 0.5, 0.8333, 0.343], ["H", 0.5, 0.3333, 0.343], ["H", 0.6667, 0.6667, 0.343], ["H", 0.8333, 0.0, 0.343], ["H", 0.6667, 0.1667, 0.343], ["H", 0.8333, 0.5, 0.343], ["H", 0.0, 0.8333, 0.343], ["H", 0.0, 0.3333, 0.343], ["Si", 0.003, 0.5083, 0.0014], ["Si", 0.166, 0.8343, 0.0034], ["Si", 0.0073, 0.0087, 0.9989], ["Si", 0.1736, 0.347, 0.9982], ["Si", 0.3405, 0.677, 0.9996], ["Si", 0.3368, 0.1726, 0.9988], ["Si", 0.5041, 0.5075, 0.9986], ["Si", 0.6763, 0.842, 0.9997], ["Si", 0.5043, 0.0052, 0.0083], ["Si", 0.6672, 0.3413, 0.999], ["Si", 0.8428, 0.6733, 0.9996], ["Si", 0.8409, 0.1748, 0.9981], ["C", 0.1718, 0.6708, 0.0151], ["C", 0.3355, 0.0041, 0.0138], ["C", 0.1723, 0.1763, 0.0127], ["C", 0.3388, 0.5096, 0.0133], ["C", 0.5065, 0.8392, 0.0146], ["C", 0.5013, 0.3379, 0.0133], ["C", 0.6735, 0.6725, 0.0126], ["C", 0.8405, 0.0091, 0.0132], ["C", 0.6715, 0.1736, 0.0128], ["C", 0.8346, 0.5037, 0.0142], ["C", 0.0031, 0.8411, 0.0149], ["C", 0.0039, 0.3405, 0.0131], ["Si", 0.1672, 0.6662, 0.0559], ["Si", 0.333, 0.001, 0.0562], ["Si", 0.1677, 0.1691, 0.0545], ["Si", 0.3338, 0.501, 0.0547], ["Si", 0.5009, 0.8331, 0.0562], ["Si", 0.4999, 0.3347, 0.0547], ["Si", 0.6683, 0.6674, 0.0545], ["Si", 0.8354, 0.0018, 0.0547], ["Si", 0.6686, 0.1686, 0.0557], ["Si", 0.833, 0.5007, 0.0553], ["Si", 0.9994, 0.8345, 0.0556], ["Si", 0.001, 0.3343, 0.0548], ["C", 0.1667, 0.5, 0.0689], ["C", 0.3333, 0.8333, 0.0689], ["C", 0.1667, 1.0, 0.0689], ["C", 0.3333, 0.3333, 0.0689], ["C", 0.5, 0.6667, 0.0689], ["C", 0.5, 0.1667, 0.0689], ["C", 0.6667, 0.5, 0.0689], ["C", 0.8333, 0.8333, 0.0689], ["C", 0.6667, 1.0, 0.0689], ["C", 0.8333, 0.3333, 0.0689], ["C", 0.0, 0.6667, 0.0689], ["C", 0.0, 0.1667, 0.0689], ["Si", 0.1667, 0.5, 0.1105], ["Si", 0.3333, 0.8333, 0.1105], ["Si", 0.1667, 1.0, 0.1105], ["Si", 0.3333, 0.3333, 0.1105], ["Si", 0.5, 0.6667, 0.1105], ["Si", 0.5, 0.1667, 0.1105], ["Si", 0.6667, 0.5, 0.1105], ["Si", 0.8333, 0.8333, 0.1105], ["Si", 0.6667, 1.0, 0.1105], ["Si", 0.8333, 0.3333, 0.1105], ["Si", 0.0, 0.6667, 0.1105], ["Si", 0.0, 0.1667, 0.1105], ["C", 0.1667, 0.6667, 0.1243], ["C", 0.3333, 0.0, 0.1243], ["C", 0.1667, 0.1667, 0.1243], ["C", 0.3333, 0.5, 0.1243], ["C", 0.5, 0.8333, 0.1243], ["C", 0.5, 0.3333, 0.1243], ["C", 0.6667, 0.6667, 0.1243], ["C", 0.8333, 0.0, 0.1243], ["C", 0.6667, 0.1667, 0.1243], ["C", 0.8333, 0.5, 0.1243], ["C", 0.0, 0.8333, 0.1243], ["C", 0.0, 0.3333, 0.1243], ["Si", 0.1667, 0.6667, 0.1657], ["Si", 0.3333, 0.0, 0.1657], ["Si", 0.1667, 0.1667, 0.1657], ["Si", 0.3333, 0.5, 0.1657], ["Si", 0.5, 0.8333, 0.1657], ["Si", 0.5, 0.3333, 0.1657], ["Si", 0.6667, 0.6667, 0.1657], ["Si", 0.8333, 0.0, 0.1657], ["Si", 0.6667, 0.1667, 0.1657], ["Si", 0.8333, 0.5, 0.1657], ["Si", 0.0, 0.8333, 0.1657], ["Si", 0.0, 0.3333, 0.1657], ["C", 1.0, 0.5, 0.1794], ["C", 0.1667, 0.8333, 0.1794], ["C", 0.0, 0.0, 0.1794], ["C", 0.1667, 0.3333, 0.1794], ["C", 0.3333, 0.6667, 0.1794], ["C", 0.3333, 0.1667, 0.1794], ["C", 0.5, 0.5, 0.1794], ["C", 0.6667, 0.8333, 0.1794], ["C", 0.5, 1.0, 0.1794], ["C", 0.6667, 0.3333, 0.1794], ["C", 0.8333, 0.6667, 0.1794], ["C", 0.8333, 0.1667, 0.1794], ["Si", 1.0, 0.5, 0.221], ["Si", 0.1667, 0.8333, 0.221], ["Si", 0.0, 0.0, 0.221], ["Si", 0.1667, 0.3333, 0.221], ["Si", 0.3333, 0.6667, 0.221], ["Si", 0.3333, 0.1667, 0.221], ["Si", 0.5, 0.5, 0.221], ["Si", 0.6667, 0.8333, 0.221], ["Si", 0.5, 1.0, 0.221], ["Si", 0.6667, 0.3333, 0.221], ["Si", 0.8333, 0.6667, 0.221], ["Si", 0.8333, 0.1667, 0.221], ["C", 0.1667, 0.6667, 0.2348], ["C", 0.3333, 0.0, 0.2348], ["C", 0.1667, 0.1667, 0.2348], ["C", 0.3333, 0.5, 0.2348], ["C", 0.5, 0.8333, 0.2348], ["C", 0.5, 0.3333, 0.2348], ["C", 0.6667, 0.6667, 0.2348], ["C", 0.8333, 0.0, 0.2348], ["C", 0.6667, 0.1667, 0.2348], ["C", 0.8333, 0.5, 0.2348], ["C", 0.0, 0.8333, 0.2348], ["C", 0.0, 0.3333, 0.2348], ["H", 0.1667, 0.6667, 0.2583], ["H", 0.3333, 0.0, 0.2583], ["H", 0.1667, 0.1667, 0.2583], ["H", 0.3333, 0.5, 0.2583], ["H", 0.5, 0.8333, 0.2583], ["H", 0.5, 0.3333, 0.2583], ["H", 0.6667, 0.6667, 0.2583], ["H", 0.8333, 0.0, 0.2583], ["H", 0.6667, 0.1667, 0.2583], ["H", 0.8333, 0.5, 0.2583], ["H", 0.0, 0.8333, 0.2583], ["H", 0.0, 0.3333, 0.2583], ["O", 0.0671, 0.208, 0.7534], ["O", 0.1214, 0.6823, 0.8625], ["O", 0.6527, 0.8243, 0.6368], ["Y", 0.1254, 0.5274, 0.6681], ["O", 0.4661, 0.4251, 0.883], ["O", 0.8441, 0.6941, 0.6375], ["O", 0.917, 0.5894, 0.7923], ["O", 0.3347, 0.1543, 0.9633], ["O", 0.3233, 0.3141, 0.703], ["O", 0.3123, 0.4962, 0.8438], ["Y", 0.2606, 0.2443, 0.8613], ["Y", 0.1871, 0.2021, 0.6663], ["O", 0.5615, 0.8908, 0.851], ["O", 0.977, 0.6343, 0.6899], ["Y", 0.0843, 0.27, 0.801], ["O", 0.8382, 0.0251, 0.9022], ["B", 0.8529, 0.0014, 0.7874], ["Y", 0.7627, 0.4973, 0.6634], ["O", 0.3215, 0.1592, 0.639], ["O", 0.7871, 0.9738, 0.7606], ["O", 0.2838, 0.0908, 0.7574], ["O", 0.5813, 0.1228, 0.79], ["Y", 0.629, 0.3772, 0.8624], ["O", 0.3742, 0.6717, 0.8999], ["Y", 0.4921, 0.651, 0.6648], ["Y", 0.0977, 0.4569, 0.8603], ["O", 0.214, 0.1874, 0.9114], ["O", 0.5346, 0.2253, 0.907], ["O", 0.726, 0.0685, 0.6979], ["Y", 0.5557, 0.8363, 0.9275], ["O", 0.0101, 0.5414, 0.9654], ["O", 0.2731, 0.2524, 0.8119], ["Y", 0.3809, 0.1159, 0.802], ["O", 0.0184, 0.3767, 0.9091], ["O", 0.4985, 0.5043, 0.9635], ["Y", 0.2534, 0.4361, 0.7312], ["O", 0.3251, 0.854, 0.8102], ["O", 0.7888, 0.4716, 0.898], ["Y", 0.5548, 0.9096, 0.7966], ["O", 0.7536, 0.6309, 0.8502], ["B", 0.0122, 0.6809, 0.9547], ["O", 0.0277, 0.0038, 0.6967], ["Y", 0.8107, 0.971, 0.6685], ["O", 0.8825, 0.678, 0.9644], ["Y", 0.9296, 0.68, 0.8829], ["Y", 0.0215, 0.1878, 0.9313], ["Y", 0.9012, 0.5727, 0.7368], ["O", 0.2414, 0.4865, 0.779], ["O", 0.9586, 0.49, 0.6375], ["Y", 0.347, 0.8336, 0.7237], ["O", 0.6629, 0.3392, 0.9637], ["O", 0.5817, 0.3754, 0.8121], ["B", 0.4967, 0.0829, 0.9104], ["O", 0.6942, 0.7722, 0.9002], ["O", 0.0587, 0.3602, 0.702], ["Y", 0.1658, 0.9716, 0.9313], ["O", 0.4312, 0.0555, 0.7049], ["O", 0.1741, 0.8221, 0.6374], ["O", 0.4891, 0.9791, 0.6371], ["O", 0.8193, 0.0776, 0.8079], ["Y", 0.8795, 0.2058, 0.7302], ["Y", 0.7757, 0.3091, 0.9274], ["Y", 0.6402, 0.7356, 0.7405], ["O", 0.0414, 0.2211, 0.854], ["Y", 0.1888, 0.5762, 0.931], ["O", 0.3282, 0.6366, 0.7003], ["O", 0.8117, 0.1447, 0.6395], ["O", 0.6075, 0.7086, 0.8028], ["O", 0.355, 0.7035, 0.9642], ["Y", 0.4622, 0.2585, 0.7258], ["O", 0.6824, 0.3904, 0.7055], ["B", 0.8314, 0.8919, 0.9014], ["O", 0.1598, 0.3531, 0.6392], ["Y", 0.523, 0.6509, 0.8641], ["O", 0.4791, 0.8064, 0.7542], ["O", 0.0148, 0.422, 0.8164], ["Y", 0.5986, 0.1299, 0.6693], ["O", 0.7564, 0.268, 0.8512], ["Y", 0.4379, 0.4778, 0.7966], ["O", 0.0212, 0.018, 0.9631], ["O", 0.0006, 0.0037, 0.6384], ["Y", 0.7762, 0.338, 0.8008], ["Y", 0.0557, 0.9976, 0.7458], ["O", 0.6521, 0.3091, 0.6372], ["O", 0.8593, 0.3613, 0.7556], ["Y", 0.0322, 0.8345, 0.6655], ["Y", 0.3405, 0.878, 0.8591], ["O", 0.3475, 0.09, 0.8511], ["O", 0.3209, 0.6527, 0.6379], ["O", 0.3583, 0.9664, 0.9088], ["O", 0.1727, 0.3664, 0.9624], ["O", 0.9548, 0.9635, 0.7952], ["O", 0.6771, 0.759, 0.6944], ["O", 0.8491, 0.7435, 0.7514], ["O", 0.1474, 0.8165, 0.9679], ["O", 0.8495, 0.1921, 0.9626], ["Y", 0.1492, 0.6344, 0.7914], ["Y", 0.8184, 0.7132, 0.8037], ["O", 0.6736, 0.8519, 0.965], ["O", 0.9575, 0.8861, 0.9024], ["O", 0.5215, 0.4983, 0.639], ["O", 0.487, 0.4911, 0.7496], ["Y", 0.791, 0.0925, 0.8572], ["Y", 0.4394, 0.3437, 0.9302], ["O", 0.0549, 0.6995, 0.925], ["O", 0.1408, 0.7064, 0.7469], ["O", 0.612, 0.0629, 0.9166]]}, "structure_after_r2scan": {"lattice_angstrom": [[9.228, 5.328, 0.0], [-9.228, 5.328, 0.0], [0.0, 0.0, 45.579]], "sites_fractional": [["Si", 0.9933, 0.4999, 0.6009], ["Si", 0.1673, 0.8314, 0.6018], ["Si", 0.9984, 0.996, 0.6007], ["Si", 0.1633, 0.3304, 0.6017], ["Si", 0.323, 0.6589, 0.6008], ["Si", 0.3346, 0.163, 0.6023], ["Si", 0.4977, 0.4964, 0.602], ["Si", 0.6621, 0.8296, 0.6003], ["Si", 0.496, 0.9926, 0.6018], ["Si", 0.6629, 0.3283, 0.6024], ["Si", 0.8289, 0.6638, 0.6005], ["Si", 0.8301, 0.1656, 0.6025], ["C", 0.162, 0.6642, 0.5869], ["C", 0.3324, 0.9976, 0.5877], ["C", 0.1658, 0.1643, 0.5885], ["C", 0.3306, 0.4953, 0.5879], ["C", 0.4942, 0.8263, 0.5875], ["C", 0.4981, 0.331, 0.5882], ["C", 0.6628, 0.6637, 0.5874], ["C", 0.8313, 0.9982, 0.5881], ["C", 0.6637, 0.1629, 0.5881], ["C", 0.8269, 0.4965, 0.5873], ["C", 0.9982, 0.8302, 0.5876], ["C", 0.9974, 0.3321, 0.5883], ["Si", 0.166, 0.6665, 0.546], ["Si", 0.3333, 0.9997, 0.5464], ["Si", 0.1668, 0.1664, 0.5465], ["Si", 0.3329, 0.4989, 0.5463], ["Si", 0.4986, 0.8319, 0.5461], ["Si", 0.4998, 0.3329, 0.5466], ["Si", 0.6657, 0.6657, 0.546], ["Si", 0.833, 0.9999, 0.5463], ["Si", 0.6662, 0.1662, 0.5466], ["Si", 0.8318, 0.4991, 0.5461], ["Si", 0.9999, 0.8327, 0.5462], ["Si", 0.9995, 0.333, 0.5465], ["C", 0.1667, 0.5, 0.5323], ["C", 0.3333, 0.8333, 0.5323], ["C", 0.1667, 1.0, 0.5323], ["C", 0.3333, 0.3333, 0.5323], ["C", 0.5, 0.6667, 0.5323], ["C", 0.5, 0.1667, 0.5323], ["C", 0.6667, 0.5, 0.5323], ["C", 0.8333, 0.8333, 0.5323], ["C", 0.6667, 1.0, 0.5323], ["C", 0.8333, 0.3333, 0.5323], ["C", 0.0, 0.6667, 0.5323], ["C", 0.0, 0.1667, 0.5323], ["Si", 0.1667, 0.5, 0.4908], ["Si", 0.3333, 0.8333, 0.4908], ["Si", 0.1667, 1.0, 0.4908], ["Si", 0.3333, 0.3333, 0.4908], ["Si", 0.5, 0.6667, 0.4908], ["Si", 0.5, 0.1667, 0.4908], ["Si", 0.6667, 0.5, 0.4908], ["Si", 0.8333, 0.8333, 0.4908], ["Si", 0.6667, 1.0, 0.4908], ["Si", 0.8333, 0.3333, 0.4908], ["Si", 0.0, 0.6667, 0.4908], ["Si", 0.0, 0.1667, 0.4908], ["C", 0.1667, 0.6667, 0.4769], ["C", 0.3333, 0.0, 0.4769], ["C", 0.1667, 0.1667, 0.4769], ["C", 0.3333, 0.5, 0.4769], ["C", 0.5, 0.8333, 0.4769], ["C", 0.5, 0.3333, 0.4769], ["C", 0.6667, 0.6667, 0.4769], ["C", 0.8333, 0.0, 0.4769], ["C", 0.6667, 0.1667, 0.4769], ["C", 0.8333, 0.5, 0.4769], ["C", 0.0, 0.8333, 0.4769], ["C", 0.0, 0.3333, 0.4769], ["Si", 0.1667, 0.6667, 0.4355], ["Si", 0.3333, 0.0, 0.4355], ["Si", 0.1667, 0.1667, 0.4355], ["Si", 0.3333, 0.5, 0.4355], ["Si", 0.5, 0.8333, 0.4355], ["Si", 0.5, 0.3333, 0.4355], ["Si", 0.6667, 0.6667, 0.4355], ["Si", 0.8333, 0.0, 0.4355], ["Si", 0.6667, 0.1667, 0.4355], ["Si", 0.8333, 0.5, 0.4355], ["Si", 0.0, 0.8333, 0.4355], ["Si", 0.0, 0.3333, 0.4355], ["C", 1.0, 0.5, 0.4218], ["C", 0.1667, 0.8333, 0.4218], ["C", 0.0, 0.0, 0.4218], ["C", 0.1667, 0.3333, 0.4218], ["C", 0.3333, 0.6667, 0.4218], ["C", 0.3333, 0.1667, 0.4218], ["C", 0.5, 0.5, 0.4218], ["C", 0.6667, 0.8333, 0.4218], ["C", 0.5, 1.0, 0.4218], ["C", 0.6667, 0.3333, 0.4218], ["C", 0.8333, 0.6667, 0.4218], ["C", 0.8333, 0.1667, 0.4218], ["Si", 1.0, 0.5, 0.3803], ["Si", 0.1667, 0.8333, 0.3803], ["Si", 0.0, 0.0, 0.3803], ["Si", 0.1667, 0.3333, 0.3803], ["Si", 0.3333, 0.6667, 0.3803], ["Si", 0.3333, 0.1667, 0.3803], ["Si", 0.5, 0.5, 0.3803], ["Si", 0.6667, 0.8333, 0.3803], ["Si", 0.5, 1.0, 0.3803], ["Si", 0.6667, 0.3333, 0.3803], ["Si", 0.8333, 0.6667, 0.3803], ["Si", 0.8333, 0.1667, 0.3803], ["C", 0.1667, 0.6667, 0.3664], ["C", 0.3333, 0.0, 0.3664], ["C", 0.1667, 0.1667, 0.3664], ["C", 0.3333, 0.5, 0.3664], ["C", 0.5, 0.8333, 0.3664], ["C", 0.5, 0.3333, 0.3664], ["C", 0.6667, 0.6667, 0.3664], ["C", 0.8333, 0.0, 0.3664], ["C", 0.6667, 0.1667, 0.3664], ["C", 0.8333, 0.5, 0.3664], ["C", 0.0, 0.8333, 0.3664], ["C", 0.0, 0.3333, 0.3664], ["H", 0.1667, 0.6667, 0.343], ["H", 0.3333, 0.0, 0.343], ["H", 0.1667, 0.1667, 0.343], ["H", 0.3333, 0.5, 0.343], ["H", 0.5, 0.8333, 0.343], ["H", 0.5, 0.3333, 0.343], ["H", 0.6667, 0.6667, 0.343], ["H", 0.8333, 0.0, 0.343], ["H", 0.6667, 0.1667, 0.343], ["H", 0.8333, 0.5, 0.343], ["H", 0.0, 0.8333, 0.343], ["H", 0.0, 0.3333, 0.343], ["Si", 0.0011, 0.5038, 0.0016], ["Si", 0.1646, 0.8301, 0.0031], ["Si", 0.005, 0.0037, 0.999], ["Si", 0.1712, 0.342, 0.9978], ["Si", 0.338, 0.6723, 0.9992], ["Si", 0.3348, 0.1678, 0.9985], ["Si", 0.5016, 0.5031, 0.9976], ["Si", 0.6744, 0.8386, 0.999], ["Si", 0.5029, 0.0018, 0.0077], ["Si", 0.6649, 0.3369, 0.9985], ["Si", 0.8412, 0.6695, 0.9991], ["Si", 0.8382, 0.1706, 0.9983], ["C", 0.1704, 0.6673, 0.015], ["C", 0.334, 0.0006, 0.0137], ["C", 0.1706, 0.1724, 0.0124], ["C", 0.3371, 0.5054, 0.0128], ["C", 0.5046, 0.8357, 0.014], ["C", 0.4996, 0.3348, 0.0129], ["C", 0.6714, 0.6689, 0.0118], ["C", 0.8384, 0.005, 0.013], ["C", 0.67, 0.1706, 0.0128], ["C", 0.8327, 0.5001, 0.0139], ["C", 0.0017, 0.8372, 0.0148], ["C", 0.0025, 0.3368, 0.013], ["Si", 0.1671, 0.6656, 0.0558], ["Si", 0.3328, 0.0003, 0.0562], ["Si", 0.1676, 0.1687, 0.0543], ["Si", 0.3334, 0.5004, 0.0544], ["Si", 0.5005, 0.8328, 0.056], ["Si", 0.4996, 0.3342, 0.0545], ["Si", 0.6681, 0.6667, 0.0542], ["Si", 0.835, 0.001, 0.0546], ["Si", 0.668, 0.1678, 0.0556], ["Si", 0.8324, 0.5, 0.0551], ["Si", 0.999, 0.8337, 0.0555], ["Si", 0.0008, 0.3336, 0.0548], ["C", 0.1667, 0.5, 0.0689], ["C", 0.3333, 0.8333, 0.0689], ["C", 0.1667, 1.0, 0.0689], ["C", 0.3333, 0.3333, 0.0689], ["C", 0.5, 0.6667, 0.0689], ["C", 0.5, 0.1667, 0.0689], ["C", 0.6667, 0.5, 0.0689], ["C", 0.8333, 0.8333, 0.0689], ["C", 0.6667, 1.0, 0.0689], ["C", 0.8333, 0.3333, 0.0689], ["C", 0.0, 0.6667, 0.0689], ["C", 0.0, 0.1667, 0.0689], ["Si", 0.1667, 0.5, 0.1105], ["Si", 0.3333, 0.8333, 0.1105], ["Si", 0.1667, 1.0, 0.1105], ["Si", 0.3333, 0.3333, 0.1105], ["Si", 0.5, 0.6667, 0.1105], ["Si", 0.5, 0.1667, 0.1105], ["Si", 0.6667, 0.5, 0.1105], ["Si", 0.8333, 0.8333, 0.1105], ["Si", 0.6667, 1.0, 0.1105], ["Si", 0.8333, 0.3333, 0.1105], ["Si", 0.0, 0.6667, 0.1105], ["Si", 0.0, 0.1667, 0.1105], ["C", 0.1667, 0.6667, 0.1243], ["C", 0.3333, 0.0, 0.1243], ["C", 0.1667, 0.1667, 0.1243], ["C", 0.3333, 0.5, 0.1243], ["C", 0.5, 0.8333, 0.1243], ["C", 0.5, 0.3333, 0.1243], ["C", 0.6667, 0.6667, 0.1243], ["C", 0.8333, 0.0, 0.1243], ["C", 0.6667, 0.1667, 0.1243], ["C", 0.8333, 0.5, 0.1243], ["C", 0.0, 0.8333, 0.1243], ["C", 0.0, 0.3333, 0.1243], ["Si", 0.1667, 0.6667, 0.1657], ["Si", 0.3333, 0.0, 0.1657], ["Si", 0.1667, 0.1667, 0.1657], ["Si", 0.3333, 0.5, 0.1657], ["Si", 0.5, 0.8333, 0.1657], ["Si", 0.5, 0.3333, 0.1657], ["Si", 0.6667, 0.6667, 0.1657], ["Si", 0.8333, 0.0, 0.1657], ["Si", 0.6667, 0.1667, 0.1657], ["Si", 0.8333, 0.5, 0.1657], ["Si", 0.0, 0.8333, 0.1657], ["Si", 0.0, 0.3333, 0.1657], ["C", 1.0, 0.5, 0.1794], ["C", 0.1667, 0.8333, 0.1794], ["C", 0.0, 0.0, 0.1794], ["C", 0.1667, 0.3333, 0.1794], ["C", 0.3333, 0.6667, 0.1794], ["C", 0.3333, 0.1667, 0.1794], ["C", 0.5, 0.5, 0.1794], ["C", 0.6667, 0.8333, 0.1794], ["C", 0.5, 1.0, 0.1794], ["C", 0.6667, 0.3333, 0.1794], ["C", 0.8333, 0.6667, 0.1794], ["C", 0.8333, 0.1667, 0.1794], ["Si", 1.0, 0.5, 0.221], ["Si", 0.1667, 0.8333, 0.221], ["Si", 0.0, 0.0, 0.221], ["Si", 0.1667, 0.3333, 0.221], ["Si", 0.3333, 0.6667, 0.221], ["Si", 0.3333, 0.1667, 0.221], ["Si", 0.5, 0.5, 0.221], ["Si", 0.6667, 0.8333, 0.221], ["Si", 0.5, 1.0, 0.221], ["Si", 0.6667, 0.3333, 0.221], ["Si", 0.8333, 0.6667, 0.221], ["Si", 0.8333, 0.1667, 0.221], ["C", 0.1667, 0.6667, 0.2348], ["C", 0.3333, 0.0, 0.2348], ["C", 0.1667, 0.1667, 0.2348], ["C", 0.3333, 0.5, 0.2348], ["C", 0.5, 0.8333, 0.2348], ["C", 0.5, 0.3333, 0.2348], ["C", 0.6667, 0.6667, 0.2348], ["C", 0.8333, 0.0, 0.2348], ["C", 0.6667, 0.1667, 0.2348], ["C", 0.8333, 0.5, 0.2348], ["C", 0.0, 0.8333, 0.2348], ["C", 0.0, 0.3333, 0.2348], ["H", 0.1667, 0.6667, 0.2583], ["H", 0.3333, 0.0, 0.2583], ["H", 0.1667, 0.1667, 0.2583], ["H", 0.3333, 0.5, 0.2583], ["H", 0.5, 0.8333, 0.2583], ["H", 0.5, 0.3333, 0.2583], ["H", 0.6667, 0.6667, 0.2583], ["H", 0.8333, 0.0, 0.2583], ["H", 0.6667, 0.1667, 0.2583], ["H", 0.8333, 0.5, 0.2583], ["H", 0.0, 0.8333, 0.2583], ["H", 0.0, 0.3333, 0.2583], ["O", 0.0324, 0.163, 0.754], ["O", 0.0972, 0.64, 0.8623], ["O", 0.6592, 0.8274, 0.6368], ["Y", 0.1079, 0.4715, 0.6656], ["O", 0.449, 0.3979, 0.8808], ["O", 0.8233, 0.6662, 0.6367], ["O", 0.9011, 0.5512, 0.792], ["O", 0.3307, 0.1457, 0.9629], ["O", 0.2851, 0.254, 0.7071], ["O", 0.2921, 0.4742, 0.8426], ["Y", 0.2383, 0.2001, 0.8623], ["Y", 0.1857, 0.1695, 0.6654], ["O", 0.5423, 0.8648, 0.8509], ["O", 0.9076, 0.6044, 0.6932], ["Y", 0.0589, 0.221, 0.8017], ["O", 0.827, 0.0081, 0.9023], ["B", 0.8204, 0.9589, 0.7876], ["Y", 0.6814, 0.4941, 0.6697], ["O", 0.3388, 0.1632, 0.6383], ["O", 0.7546, 0.9292, 0.7605], ["O", 0.2289, 0.0107, 0.7579], ["O", 0.5318, 0.0863, 0.7919], ["Y", 0.6266, 0.3699, 0.8627], ["O", 0.3577, 0.657, 0.8984], ["Y", 0.4808, 0.666, 0.6634], ["Y", 0.0778, 0.4203, 0.86], ["O", 0.2036, 0.1715, 0.9118], ["O", 0.5202, 0.2048, 0.9058], ["O", 0.6963, 0.0342, 0.6964], ["Y", 0.5416, 0.8165, 0.9279], ["O", 0.0071, 0.5329, 0.9653], ["O", 0.2599, 0.2129, 0.8123], ["Y", 0.3132, 0.031, 0.8027], ["O", 0.0063, 0.3551, 0.9086], ["O", 0.4933, 0.4961, 0.9622], ["Y", 0.2221, 0.3898, 0.7316], ["O", 0.2966, 0.8057, 0.8113], ["O", 0.7811, 0.4536, 0.8983], ["Y", 0.5278, 0.8731, 0.7974], ["O", 0.7471, 0.6177, 0.8531], ["B", 0.0106, 0.6716, 0.9548], ["O", 0.992, 0.9671, 0.6956], ["Y", 0.8196, 0.9912, 0.6646], ["O", 0.8812, 0.6719, 0.9638], ["Y", 0.9237, 0.6641, 0.884], ["Y", 0.0091, 0.1693, 0.9322], ["Y", 0.878, 0.5363, 0.7387], ["O", 0.2106, 0.4363, 0.7792], ["O", 0.9826, 0.5051, 0.6363], ["Y", 0.3155, 0.7901, 0.7244], ["O", 0.6563, 0.33, 0.963], ["O", 0.6049, 0.402, 0.8124], ["B", 0.4847, 0.0635, 0.9105], ["O", 0.6796, 0.7555, 0.8998], ["O", 0.0255, 0.3093, 0.702], ["Y", 0.1575, 0.9583, 0.9318], ["O", 0.3967, 0.0096, 0.7052], ["O", 0.168, 0.8319, 0.6373], ["O", 0.4955, 0.979, 0.637], ["O", 0.7873, 0.0406, 0.8072], ["Y", 0.8448, 0.1612, 0.7309], ["Y", 0.7652, 0.29, 0.9278], ["Y", 0.6061, 0.6842, 0.74], ["O", 0.0235, 0.1835, 0.8532], ["Y", 0.1777, 0.5545, 0.9313], ["O", 0.3026, 0.5996, 0.6994], ["O", 0.8278, 0.1606, 0.6386], ["O", 0.5744, 0.6741, 0.8078], ["O", 0.3492, 0.6923, 0.9633], ["Y", 0.424, 0.1983, 0.7297], ["O", 0.6153, 0.319, 0.7024], ["B", 0.818, 0.8737, 0.9023], ["O", 0.1596, 0.3275, 0.6388], ["Y", 0.5099, 0.6299, 0.8625], ["O", 0.451, 0.7657, 0.7549], ["O", 0.9847, 0.3721, 0.8161], ["Y", 0.5775, 0.1289, 0.6711], ["O", 0.7273, 0.234, 0.851], ["Y", 0.4105, 0.4434, 0.7984], ["O", 0.0164, 0.008, 0.9632], ["O", 0.0004, 0.9928, 0.6375], ["Y", 0.7476, 0.3005, 0.8009], ["Y", 0.0085, 0.9465, 0.7446], ["O", 0.6577, 0.3236, 0.6385], ["O", 0.8067, 0.3105, 0.7544], ["Y", 0.0007, 0.7941, 0.6652], ["Y", 0.3152, 0.8307, 0.8618], ["O", 0.2784, 0.0164, 0.8518], ["O", 0.3022, 0.637, 0.6366], ["O", 0.3475, 0.9461, 0.9091], ["O", 0.1668, 0.3565, 0.9617], ["O", 0.9218, 0.9222, 0.7956], ["O", 0.6341, 0.661, 0.6944], ["O", 0.813, 0.6978, 0.7531], ["O", 0.1456, 0.8082, 0.9676], ["O", 0.8443, 0.1841, 0.9626], ["Y", 0.1255, 0.5864, 0.7922], ["Y", 0.7783, 0.6528, 0.8051], ["O", 0.6722, 0.849, 0.9642], ["O", 0.9441, 0.8676, 0.9035], ["O", 0.5041, 0.5039, 0.6387], ["O", 0.457, 0.451, 0.7516], ["Y", 0.7677, 0.0616, 0.8572], ["Y", 0.4332, 0.3294, 0.9301], ["O", 0.0527, 0.6876, 0.9248], ["O", 0.1133, 0.6445, 0.7466], ["O", 0.6008, 0.0451, 0.917]]}, "definitions": "The barrier for holes is the channel's valence edge less the insulator's, and that for electrons is the insulator's conduction edge less the channel's. By our own rule, the glass's valence edge passes over one filled level for every 20 anions, which in oxides usually puts it 0.2 to 0.7 eV under the highest, and with nitrogen can put it further. Its conduction edge passes over up to as many empty levels that are spread over fewer than ten atoms.", "run_times": ["r²SCAN and HSE06 on the channel's crystal (8 atoms): 8 s on 16 vCPUs (Intel Xeon).", "melt, quench and vibrations of the glass with PET-MAD, 6 runs (100 atoms): 1,810 to 1,949 s each on 4 vCPUs (AMD EPYC).", "r²SCAN relaxation of the glass in the DFT code, 6 runs (100 atoms): 137 to 576 s each on 16 vCPUs (Intel Xeon).", "levels of the glass in the DFT code, once with HSE06 and twice with dielectric-dependent PBE0, 6 runs (100 atoms): 255 to 721 s each on 16 vCPUs (Intel Xeon).", "melt and quench of the insulator on the channel with PET-MAD, 10 runs (275 atoms): 1,012 to 1,411 s each on 16 vCPUs (AMD EPYC, Intel Xeon).", "r²SCAN relaxation of the stack in the DFT code, 10 runs (371 atoms): 254 to 728 s each on 16 vCPUs (Intel Xeon)."]}